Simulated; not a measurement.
{"formula": "YIrGa5", "space_group": "P4/mmm", "property": "plasma frequency and Fermi velocity", "method": {"name": "r²SCAN", "program": "The DFT code and BoltzTraP2 26.3.1", "known_error": "In our tests on 28 metals, its plasma frequencies missed the measured ones by 13% in the median and were mostly too high, most of all in the magnets Fe and FeSn, at 1.7 and 2.6 times the measured."}, "notes": ["BoltzTraP2 interpolated the bands from 390 irreducible k-points. The sums over the Fermi surface are at 300 K, without spin–orbit coupling. The plasma frequency is Drude's, unscreened. All electrons are taken to have one mean free path λ, which isn't calculated. Correlations that make electrons heavier are left out."], "structure": {"cell": {"a": 4.313, "c": 6.814}, "sites": [["Y", "1a", 0, 0, 0], ["Ir", "1b", 0, 0, 0.5], ["Ga", "1c", 0.5, 0.5, 0], ["Ga", "4i", 0, 0.5, 0.3037]], "relaxed_in": "r²SCAN", "starting_structure": "a calculated one from the Open Quantum Materials Database"}, "values": {"plasma_frequency_eV": 5.03, "rms_fermi_velocity_1e5_m_per_s": 8.17, "resistivity_times_mean_free_path_1e-16_ohm_m2": 16.7, "lowest_plasma_frequency_eV": 4.35, "highest_plasma_frequency_eV": 5.34, "resistivity_times_mean_free_path_along_best_axis_1e-16_ohm_m2": 14.7, "resistivity_times_mean_free_path_along_worst_axis_1e-16_ohm_m2": 22.7}, "ground_state": {"method": "r²SCAN", "program": "dft", "energy_above_hull_meV_per_atom": 16, "magnetic_order": "none"}, "notes_on_the_results": {"notes": ["The plasma frequency is 5.34 eV in the ab plane and 4.35 along c, with a root mean square of 5.03. On their own k-mesh, these sums have 0.26 states per eV and atom at the Fermi level.", "The resistivity times λ is 14.7 × 10⁻¹⁶ Ω m² in the ab plane and 22.7 along c, with a harmonic mean of 16.7."]}, "run_times": {"this_property": ["r²SCAN single point with band energies, 2 runs (7 atoms, 384 k-points): 12 s (bands at 72 k-points) and 12 s (bands at 165 k-points) on 4 vCPUs (AMD EPYC).", "r²SCAN single point with band energies, 3 runs (7 atoms, 384 k-points): from 6 s to 8 s (both of those: bands at 320 k-points) on 16 vCPUs (AMD EPYC), summing to 21 s.", "BoltzTraP2, band interpolation and Boltzmann transport, 3 runs (7 atoms, 4 bands): from 9 s (165 irreducible k-points) to 13 s (390 irreducible k-points) on 4 vCPUs (Intel Xeon), summing to 32 s.", "Together these used 9.3 vCPU-minutes."]}}